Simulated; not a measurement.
{"formula": "Ti4SbN2S", "space_group": "P-6m2", "property": "electric field gradients and quadrupole couplings", "method": {"name": "r²SCAN", "program": "dft", "known_error": "In our tests on 74 crystals, 83 quadrupole couplings of various elements lay typically 10% from the measured ones, and within 25% four times in five, though small ones can be far off."}, "notes": ["The gradients are for atoms at rest. Vzz is the tensor's principal value of largest size. A coupling is the size of eQVzz/h, for the isotope's tabulated quadrupole moment Q (Stone, IAEA, INDC(NDS)-0833, 2021). A site's number counts its element's sites in the structure's order.", "Spin–orbit coupling is left out, which can move the gradients at and beside Sb. In our tests it moved some heavy elements' by next to nothing, and Bi's in Bi₂Se₃ by over half."], "caution": "Some of these results are doubtful; see the notes after them.", "structure": {"cell": {"a": 3.226, "c": 11.811}, "sites": [["Ti", "2g", 0, 0, 0.3557], ["Ti", "2h", "1/3", "2/3", 0.1827], ["Sb", "1a", 0, 0, 0], ["N", "2i", "2/3", "1/3", 0.2683], ["S", "1d", "1/3", "2/3", 0.5]], "relaxed_in": "r²SCAN", "starting_structure": "a calculated one from the Open Quantum Materials Database"}, "values": {"sites": {"Ti1": {"Vzz_1e21_V_per_m2": 1.12, "asymmetry": 0.0, "isotope": "49Ti", "quadrupole_coupling_size_MHz": 6.67, "highest_NQR_line_MHz": 1.43}, "Ti2": {"Vzz_1e21_V_per_m2": 1.54, "asymmetry": 0.0, "isotope": "49Ti", "quadrupole_coupling_size_MHz": 9.2, "highest_NQR_line_MHz": 1.97}, "Sb": {"Vzz_1e21_V_per_m2": -20.0, "asymmetry": 0.0, "Vzz_axis": "along c", "isotope": "121Sb", "quadrupole_coupling_size_MHz": 262, "highest_NQR_line_MHz": 78.6}, "N": {"Vzz_1e21_V_per_m2": -0.25, "asymmetry": 0.0, "isotope": "14N", "quadrupole_coupling_size_MHz": 0.123, "highest_NQR_line_MHz": 0.092}, "S": {"Vzz_1e21_V_per_m2": 2.81, "asymmetry": 0.0, "isotope": "33S", "quadrupole_coupling_size_MHz": 4.71, "highest_NQR_line_MHz": 2.36}}}, "ground_state": {"method": "r²SCAN", "program": "dft", "energy_above_hull_meV_per_atom": 69, "magnetic_order": "none"}, "notes_on_the_results": {"notes": ["By Löwdin's projections, Sb's p orbital along the axis of Vzz holds 1.38 electrons, and the two across it 1.14 each on average. These counts move charge from anions to cations, so they compare only between sites with like neighbours, and to about 0.03 electron. In our tests such counts followed large changes of a gradient, but not always those of about 10%.", "At Ti1, Ti2, N and S, a coarser mesh of k-points may change the gradient by up to a quarter, or by 0.04 × 10²¹ V/m² where it is small."]}, "run_times": {"this_property": ["r²SCAN single point with electric field gradients (8 atoms, 4,375 k-points): 14 s on 16 vCPUs (AMD EPYC).", "r²SCAN single point with electric field gradients (8 atoms, 2,400 k-points): 25 s on 4 vCPUs (AMD EPYC).", "r²SCAN single point (8 atoms, 1,125 k-points): 27 s on 4 vCPUs (AMD EPYC).", "Together these used 7.2 vCPU-minutes."]}}